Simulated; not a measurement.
{"formula": "Ba2LuUO6", "space_group": "I4/m", "property": "refractive index and optical absorption", "method": {"name": "r²SCAN+U by independent particles, moved to HSE06's gap, without excitons, local fields, phonons or spin–orbit coupling", "program": "dft", "known_error": "We have no test on magnets, and in our tests on 54 other crystals with direct gaps over 1.2 eV, it missed the refractive index measured below the gap by 3% on average."}, "notes": ["In a magnet one shift for all transitions is crude, and those within an ion's own shell, which colour many such crystals, are missing. With uranium, spin–orbit coupling could lower the edge by anything from almost nothing to about 1.2 eV, and no value from this spectrum is corrected for that. If p, d or f levels of uranium form a band edge, spin–orbit coupling mixes them, which can brighten a weak or forbidden transition, though not one that parity forbids. r²SCAN+U misplaces the f levels of uranium, so the transitions from or to them are unreliable.", "Spin–orbit coupling, which is left out, splits a partly filled f shell, and may change the gap and this spectrum markedly.", "r²SCAN puts lutetium's filled 4f level too high, so it may form the valence top here or mix into it, where a real crystal's doesn't.", "The onsets share the error of HSE06's gap. We have no test on such magnets, and in our tests on four magnetic dioxides of actinides HSE06 missed the measured gap by 0.3 eV on average.", "The remaining notes are on the crystal's structure and ground state.", "The ground state's moments on uranium are the spins alone, without the orbital moments that spin–orbit coupling brings. The real moments on uranium, and their order, may be quite different, or they may vanish.", "In our tests on UO₂, CeO₂ and CeF₃, the gap in r²SCAN+U was about 1 to 3 eV too narrow (against the measured gaps in Chen and Kaltsoyannis, J. Phys. Chem. C 126, 11426, 2022; Lukens et al., Chemical Science, 2023; and Itoh et al., Journal of Luminescence, 2009).", "With spin–orbit coupling a gap in r²SCAN+U is usually too narrow, so it needn't be nearer the real one than the gap without.", "r²SCAN+U can choose the wrong magnetic order, or give one to a crystal that really has none."], "caution": "The crystal's structure or ground state is in some doubt; see the notes after the results.", "values": {"refractive_index_at_long_wavelengths": 2.0, "electronic_permittivity": 4.02, "refractive_index_at_589_nm": 2.04, "refractive_index_at_589_nm_by_polarisation": {"across c": 2.04, "along c": 2.06}, "birefringence_at_long_wavelengths": 0.02, "birefringence_at_589_nm": 0.021, "abbe_number": 37, "onset_of_direct_absorption_at_1_per_μm_eV": 5.36, "onset_above_band_gap_eV": 1.3, "onset_of_direct_absorption_at_10_per_μm_eV": 5.54, "direct_absorption_at_589_nm_per_μm": 0, "efficiency_of_an_ideal_solar_cell_0.5_μm_thick_by_direct_absorption_percent": 0.0}, "structure": {"cell": {"a": 6.078, "c": 8.73}, "sites": [["Ba", "4d", 0, 0.5, 0.25], ["Lu", "2a", 0, 0, 0], ["U", "2b", 0, 0, 0.5], ["O", "4e", 0, 0, 0.253], ["O", "8h", 0.2075, 0.2992, 0]], "relaxed_in": "r²SCAN+U (U = 1 eV on uranium)", "starting_structure": "a calculated one from the Alexandria database"}, "ground_state": {"method": "r²SCAN+U", "program": "dft", "energy_above_hull_meV_per_atom": 0, "magnetic_order": "antiferromagnetic", "kind_of_order_is_decided_in_this_method": false}, "notes_on_the_results": {"notes": ["Every transition is moved up by 1.22 eV, which makes the least direct gap 4.06 eV, as in HSE06. That is also its band gap.", "The transition across r²SCAN+U's least direct gap is forbidden or nearly so: its Kane energy 2|p|²/m is under 0.01 eV. No transition at that point up to 3.0 eV higher has a mean Kane energy of 1 eV.", "Direct absorption that is under 1 per μm, but can still matter in a thick piece, begins at the least direct gap of 4.06 eV.", "The polarisations' onsets lie close together: their spread, from where one reaches 1 per μm to where all do, is 0.01 eV.", "Up to 11 eV, the mean ε₂, smoothed by 0.1 eV, has peaks of 3.6 at 6.1 eV and 7.7 at 8.8 eV.", "The remaining notes are on the crystal's structure and ground state.", "The magnetic order is undecided, since the lowest states are too close to rank with confidence.", "The gap depends on the order: in r²SCAN+U and on the same k-points, another state, with a net moment of 1.0 μB per formula unit, has a gap that is 0.07 eV narrower."]}, "run_times": {"this_property": ["HSE06 single point with band energies, 2 runs (20 atoms, 24 k-points, bands at 5 k-points, spin-polarised): 8.0 to 9.2 min each on 16 vCPUs (Intel Xeon).", "PBEsol+U single point, 2 runs (20 atoms, 12 k-points, spin-polarised): 35 to 37 s each on 4 vCPUs (Intel Xeon).", "PBEsol+U search for the lowest filling of the orbitals (20 atoms, 12 k-points, spin-polarised, light settings): 89 s on 4 vCPUs (Intel Xeon).", "r²SCAN+U single point with independent-particle optics, 2 runs (20 atoms, 108 k-points, spin-polarised): 2.0 min (1 k-point for the optics, 88 empty bands) and 41 min (121 empty bands, k·p interpolation between the k-points) on 16 vCPUs (Intel Xeon).", "Together these used 16 vCPU-hours."]}}